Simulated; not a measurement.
{"series": "Responses to fields and strains: AlN with n Be on cation sites and n Si on cation sites, in a cell of 48 formula units, stress-free", "what_changes": "the number n", "about": "These values are gathered from the members' own records, and the series may have further members that aren't given here. A pair of members is compared in the methods that have both. The methods disagree on it if two put it in opposite orders, each by more than any stated margin, and it's otherwise too close to tell if one is within that margin. Signs are counted likewise. A percentage is null where the mean size is within the margin. Agreement between methods doesn't show that they're right.", "quantities": [{"quantity": "the wurtzite phase's static permittivity along c", "methods_and_checks": ["DFT, for one domain at 0 K, from structures that the learned potential PET-MAD proposed. Each functional has its own relaxations. Against measurements, the static permittivity of stress-free cells in r²SCAN+rVV10 had errors of −35 to +15% (9 values) in AlN and its alloys."], "members": [{"member": "n = 0 (Al48N48)", "r²SCAN+rVV10": 9.15, "r²SCAN": 9.17, "PBEsol": 9.79, "LDA": 9.53, "HSE06": 9.15}, {"member": "n = 2 (Al44Be2Si2N48)", "r²SCAN+rVV10": 9.35, "r²SCAN": 9.38, "PBEsol": 9.99, "LDA": 9.72, "HSE06": 9.35}, {"member": "n = 4 (Al40Be4Si4N48)", "r²SCAN+rVV10": 9.72, "r²SCAN": 9.76, "PBEsol": 10.37, "LDA": 10.08, "HSE06": 9.72}, {"member": "n = 6 (Al36Be6Si6N48)", "r²SCAN+rVV10": 9.96, "r²SCAN": 10.02, "PBEsol": 10.57, "LDA": 10.27, "HSE06": 9.95}, {"member": "n = 8 (Al32Be8Si8N48)", "r²SCAN+rVV10": 9.92, "r²SCAN": 9.98, "PBEsol": 10.53, "LDA": 10.24, "HSE06": 9.9}, {"member": "n = 12 (Al24Be12Si12N48)", "r²SCAN+rVV10": 10.03, "r²SCAN": 10.08, "PBEsol": 10.63, "LDA": 10.34, "HSE06": 9.99}], "agreement": {"margin": 0.05, "all methods": {"on_each_member's_sign": {"agree": 6, "disagree": 0}, "on_each_pair's_order": {"agree": 13, "disagree": 0, "too_close_to_tell": 2}}, "r²SCAN against r²SCAN+rVV10": {"on_each_member's_sign": {"agree": 6, "disagree": 0}, "on_each_pair's_order": {"agree": 14, "disagree": 0, "too_close_to_tell": 1}, "mean_difference": 0.0433, "mean_absolute_difference_as_percent_of_the_mean_size": 0.4, "mean_absolute_difference_in_changes_between_members_as_percent_of_their_mean_size": 4.7}, "PBEsol against r²SCAN+rVV10": {"on_each_member's_sign": {"agree": 6, "disagree": 0}, "on_each_pair's_order": {"agree": 14, "disagree": 0, "too_close_to_tell": 1}, "mean_difference": 0.625, "mean_absolute_difference_as_percent_of_the_mean_size": 6.5, "mean_absolute_difference_in_changes_between_members_as_percent_of_their_mean_size": 5.8}, "LDA against r²SCAN+rVV10": {"on_each_member's_sign": {"agree": 6, "disagree": 0}, "on_each_pair's_order": {"agree": 14, "disagree": 0, "too_close_to_tell": 1}, "mean_difference": 0.342, "mean_absolute_difference_as_percent_of_the_mean_size": 3.5, "mean_absolute_difference_in_changes_between_members_as_percent_of_their_mean_size": 8.9}, "HSE06 against r²SCAN+rVV10": {"on_each_member's_sign": {"agree": 6, "disagree": 0}, "on_each_pair's_order": {"agree": 13, "disagree": 0, "too_close_to_tell": 2}, "mean_difference": -0.0117, "mean_absolute_difference_as_percent_of_the_mean_size": 0.1, "mean_absolute_difference_in_changes_between_members_as_percent_of_their_mean_size": 4.2}}}, {"quantity": "the wurtzite phase's e33, in C/m²", "methods_and_checks": ["DFT, for one domain at 0 K, from structures that the learned potential PET-MAD proposed. Each functional has its own relaxations. Against measurements, the constants e of stress-free cells in r²SCAN+rVV10 had errors of −13 to +24% (14 values) in AlN and its alloys."], "members": [{"member": "n = 0 (Al48N48)", "r²SCAN+rVV10": 1.51, "r²SCAN": 1.46, "PBEsol": 1.59, "LDA": 1.64, "HSE06": 1.53}, {"member": "n = 2 (Al44Be2Si2N48)", "r²SCAN+rVV10": 1.46, "r²SCAN": 1.42, "PBEsol": 1.55, "LDA": 1.61, "HSE06": 1.49}, {"member": "n = 4 (Al40Be4Si4N48)", "r²SCAN+rVV10": 1.42, "r²SCAN": 1.36, "PBEsol": 1.52, "LDA": 1.6, "HSE06": 1.44}, {"member": "n = 6 (Al36Be6Si6N48)", "r²SCAN+rVV10": 1.26, "r²SCAN": 1.18, "PBEsol": 1.4, "LDA": 1.49, "HSE06": 1.28}, {"member": "n = 8 (Al32Be8Si8N48)", "r²SCAN+rVV10": 1.27, "r²SCAN": 1.21, "PBEsol": 1.4, "LDA": 1.48, "HSE06": 1.31}, {"member": "n = 12 (Al24Be12Si12N48)", "r²SCAN+rVV10": 1.09, "r²SCAN": 1.03, "PBEsol": 1.23, "LDA": 1.31, "HSE06": 1.13}], "agreement": {"margin": 0.015, "all methods": {"on_each_member's_sign": {"agree": 6, "disagree": 0}, "on_each_pair's_order": {"agree": 13, "disagree": 0, "too_close_to_tell": 2}}, "r²SCAN against r²SCAN+rVV10": {"on_each_member's_sign": {"agree": 6, "disagree": 0}, "on_each_pair's_order": {"agree": 14, "disagree": 0, "too_close_to_tell": 1}, "mean_difference": -0.0583, "mean_absolute_difference_as_percent_of_the_mean_size": 4.4, "mean_absolute_difference_in_changes_between_members_as_percent_of_their_mean_size": 8.1}, "PBEsol against r²SCAN+rVV10": {"on_each_member's_sign": {"agree": 6, "disagree": 0}, "on_each_pair's_order": {"agree": 14, "disagree": 0, "too_close_to_tell": 1}, "mean_difference": 0.113, "mean_absolute_difference_as_percent_of_the_mean_size": 8.5, "mean_absolute_difference_in_changes_between_members_as_percent_of_their_mean_size": 16.8}, "LDA against r²SCAN+rVV10": {"on_each_member's_sign": {"agree": 6, "disagree": 0}, "on_each_pair's_order": {"agree": 13, "disagree": 0, "too_close_to_tell": 2}, "mean_difference": 0.187, "mean_absolute_difference_as_percent_of_the_mean_size": 14.0, "mean_absolute_difference_in_changes_between_members_as_percent_of_their_mean_size": 26.0}, "HSE06 against r²SCAN+rVV10": {"on_each_member's_sign": {"agree": 6, "disagree": 0}, "on_each_pair's_order": {"agree": 14, "disagree": 0, "too_close_to_tell": 1}, "mean_difference": 0.0283, "mean_absolute_difference_as_percent_of_the_mean_size": 2.1, "mean_absolute_difference_in_changes_between_members_as_percent_of_their_mean_size": 6.0}}}, {"quantity": "the wurtzite phase's d33 with its plane clamped, in pm/V", "methods_and_checks": ["DFT, for one domain at 0 K, from structures that the learned potential PET-MAD proposed. Each functional has its own relaxations. Against measurements, the constants d of stress-free cells in r²SCAN+rVV10 had errors of −22 to +28% (9 values) in AlN and its alloys."], "members": [{"member": "n = 0 (Al48N48)", "r²SCAN+rVV10": 3.92, "r²SCAN": 3.81, "PBEsol": 4.48, "LDA": 4.43, "HSE06": 4.02}, {"member": "n = 2 (Al44Be2Si2N48)", "r²SCAN+rVV10": 3.79, "r²SCAN": 3.67, "PBEsol": 4.35, "LDA": 4.32, "HSE06": 3.89}, {"member": "n = 4 (Al40Be4Si4N48)", "r²SCAN+rVV10": 3.75, "r²SCAN": 3.61, "PBEsol": 4.36, "LDA": 4.37, "HSE06": 3.85}, {"member": "n = 6 (Al36Be6Si6N48)", "r²SCAN+rVV10": 3.32, "r²SCAN": 3.15, "PBEsol": 4.0, "LDA": 4.04, "HSE06": 3.43}, {"member": "n = 8 (Al32Be8Si8N48)", "r²SCAN+rVV10": 3.26, "r²SCAN": 3.12, "PBEsol": 3.87, "LDA": 3.9, "HSE06": 3.38}, {"member": "n = 12 (Al24Be12Si12N48)", "r²SCAN+rVV10": 2.64, "r²SCAN": 2.51, "PBEsol": 3.2, "LDA": 3.25, "HSE06": 2.76}], "agreement": {"margin": 0.05, "all methods": {"on_each_member's_sign": {"agree": 6, "disagree": 0}, "on_each_pair's_order": {"agree": 13, "disagree": 0, "too_close_to_tell": 2}}, "r²SCAN against r²SCAN+rVV10": {"on_each_member's_sign": {"agree": 6, "disagree": 0}, "on_each_pair's_order": {"agree": 13, "disagree": 0, "too_close_to_tell": 2}, "mean_difference": -0.135, "mean_absolute_difference_as_percent_of_the_mean_size": 3.9, "mean_absolute_difference_in_changes_between_members_as_percent_of_their_mean_size": 4.4}, "PBEsol against r²SCAN+rVV10": {"on_each_member's_sign": {"agree": 6, "disagree": 0}, "on_each_pair's_order": {"agree": 14, "disagree": 0, "too_close_to_tell": 1}, "mean_difference": 0.597, "mean_absolute_difference_as_percent_of_the_mean_size": 17.3, "mean_absolute_difference_in_changes_between_members_as_percent_of_their_mean_size": 9.5}, "LDA against r²SCAN+rVV10": {"on_each_member's_sign": {"agree": 6, "disagree": 0}, "on_each_pair's_order": {"agree": 14, "disagree": 0, "too_close_to_tell": 1}, "mean_difference": 0.605, "mean_absolute_difference_as_percent_of_the_mean_size": 17.6, "mean_absolute_difference_in_changes_between_members_as_percent_of_their_mean_size": 16.5}, "HSE06 against r²SCAN+rVV10": {"on_each_member's_sign": {"agree": 6, "disagree": 0}, "on_each_pair's_order": {"agree": 13, "disagree": 0, "too_close_to_tell": 2}, "mean_difference": 0.108, "mean_absolute_difference_as_percent_of_the_mean_size": 3.1, "mean_absolute_difference_in_changes_between_members_as_percent_of_their_mean_size": 2.0}}}, {"quantity": "the wurtzite phase's thickness coupling kt², in %", "methods_and_checks": ["DFT, for one domain at 0 K, from structures that the learned potential PET-MAD proposed. Each functional has its own relaxations. Against measurements, the coupling of stress-free cells in r²SCAN+rVV10 had errors of −4 to +94% (7 values) in AlN and its alloys."], "members": [{"member": "n = 0 (Al48N48)", "r²SCAN+rVV10": 6.8, "r²SCAN": 6.4, "PBEsol": 7.6, "LDA": 7.9, "HSE06": 7.1}, {"member": "n = 2 (Al44Be2Si2N48)", "r²SCAN+rVV10": 6.3, "r²SCAN": 5.9, "PBEsol": 7.1, "LDA": 7.5, "HSE06": 6.5}, {"member": "n = 4 (Al40Be4Si4N48)", "r²SCAN+rVV10": 5.8, "r²SCAN": 5.4, "PBEsol": 6.8, "LDA": 7.3, "HSE06": 6.0}, {"member": "n = 6 (Al36Be6Si6N48)", "r²SCAN+rVV10": 4.5, "r²SCAN": 4.0, "PBEsol": 5.7, "LDA": 6.2, "HSE06": 4.8}, {"member": "n = 8 (Al32Be8Si8N48)", "r²SCAN+rVV10": 4.5, "r²SCAN": 4.1, "PBEsol": 5.5, "LDA": 6.0, "HSE06": 4.8}, {"member": "n = 12 (Al24Be12Si12N48)", "r²SCAN+rVV10": 3.1, "r²SCAN": 2.8, "PBEsol": 4.0, "LDA": 4.5, "HSE06": 3.4}], "agreement": {"margin": 0.15, "all methods": {"on_each_member's_sign": {"agree": 6, "disagree": 0}, "on_each_pair's_order": {"agree": 14, "disagree": 0, "too_close_to_tell": 1}}, "r²SCAN against r²SCAN+rVV10": {"on_each_member's_sign": {"agree": 6, "disagree": 0}, "on_each_pair's_order": {"agree": 14, "disagree": 0, "too_close_to_tell": 1}, "mean_difference": -0.4, "mean_absolute_difference_as_percent_of_the_mean_size": 7.7, "mean_absolute_difference_in_changes_between_members_as_percent_of_their_mean_size": 4.0}, "PBEsol against r²SCAN+rVV10": {"on_each_member's_sign": {"agree": 6, "disagree": 0}, "on_each_pair's_order": {"agree": 14, "disagree": 0, "too_close_to_tell": 1}, "mean_difference": 0.95, "mean_absolute_difference_as_percent_of_the_mean_size": 18.4, "mean_absolute_difference_in_changes_between_members_as_percent_of_their_mean_size": 10.7}, "LDA against r²SCAN+rVV10": {"on_each_member's_sign": {"agree": 6, "disagree": 0}, "on_each_pair's_order": {"agree": 14, "disagree": 0, "too_close_to_tell": 1}, "mean_difference": 1.4, "mean_absolute_difference_as_percent_of_the_mean_size": 27.1, "mean_absolute_difference_in_changes_between_members_as_percent_of_their_mean_size": 15.9}, "HSE06 against r²SCAN+rVV10": {"on_each_member's_sign": {"agree": 6, "disagree": 0}, "on_each_pair's_order": {"agree": 14, "disagree": 0, "too_close_to_tell": 1}, "mean_difference": 0.267, "mean_absolute_difference_as_percent_of_the_mean_size": 5.2, "mean_absolute_difference_in_changes_between_members_as_percent_of_their_mean_size": 3.2}}}, {"quantity": "the wurtzite phase's C33, in GPa", "methods_and_checks": ["DFT, for one domain at 0 K, from structures that the learned potential PET-MAD proposed. Each functional has its own relaxations. Against measurements, the stiffness of stress-free cells in r²SCAN+rVV10 had errors of −16 to +14% (19 values) in AlN and its alloys."], "members": [{"member": "n = 0 (Al48N48)", "r²SCAN+rVV10": 384.0, "r²SCAN": 384.0, "PBEsol": 354.0, "LDA": 371.0, "HSE06": 381.0}, {"member": "n = 2 (Al44Be2Si2N48)", "r²SCAN+rVV10": 387.0, "r²SCAN": 386.0, "PBEsol": 356.0, "LDA": 373.0, "HSE06": 383.0}, {"member": "n = 4 (Al40Be4Si4N48)", "r²SCAN+rVV10": 378.0, "r²SCAN": 377.0, "PBEsol": 349.0, "LDA": 365.0, "HSE06": 374.0}, {"member": "n = 6 (Al36Be6Si6N48)", "r²SCAN+rVV10": 378.0, "r²SCAN": 375.0, "PBEsol": 351.0, "LDA": 368.0, "HSE06": 374.0}, {"member": "n = 8 (Al32Be8Si8N48)", "r²SCAN+rVV10": 390.0, "r²SCAN": 388.0, "PBEsol": 362.0, "LDA": 380.0, "HSE06": 386.0}, {"member": "n = 12 (Al24Be12Si12N48)", "r²SCAN+rVV10": 414.0, "r²SCAN": 412.0, "PBEsol": 386.0, "LDA": 404.0, "HSE06": 410.0}], "agreement": {"margin": 1.5, "all methods": {"on_each_member's_sign": {"agree": 6, "disagree": 0}, "on_each_pair's_order": {"agree": 14, "disagree": 1}}, "r²SCAN against r²SCAN+rVV10": {"on_each_member's_sign": {"agree": 6, "disagree": 0}, "on_each_pair's_order": {"agree": 14, "disagree": 0, "too_close_to_tell": 1}, "mean_difference": -1.5, "mean_absolute_difference_as_percent_of_the_mean_size": 0.4, "mean_absolute_difference_in_changes_between_members_as_percent_of_their_mean_size": 8.7}, "PBEsol against r²SCAN+rVV10": {"on_each_member's_sign": {"agree": 6, "disagree": 0}, "on_each_pair's_order": {"agree": 14, "disagree": 0, "too_close_to_tell": 1}, "mean_difference": -28.8, "mean_absolute_difference_as_percent_of_the_mean_size": 7.4, "mean_absolute_difference_in_changes_between_members_as_percent_of_their_mean_size": 12.3}, "LDA against r²SCAN+rVV10": {"on_each_member's_sign": {"agree": 6, "disagree": 0}, "on_each_pair's_order": {"agree": 14, "disagree": 0, "too_close_to_tell": 1}, "mean_difference": -11.7, "mean_absolute_difference_as_percent_of_the_mean_size": 3.0, "mean_absolute_difference_in_changes_between_members_as_percent_of_their_mean_size": 14.6}, "HSE06 against r²SCAN+rVV10": {"on_each_member's_sign": {"agree": 6, "disagree": 0}, "on_each_pair's_order": {"agree": 14, "disagree": 0, "too_close_to_tell": 1}, "mean_difference": -3.83, "mean_absolute_difference_as_percent_of_the_mean_size": 1.0, "mean_absolute_difference_in_changes_between_members_as_percent_of_their_mean_size": 2.3}}}]}